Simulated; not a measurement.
{"formula": "NOBr", "space_group": "P2_1/c", "property": "refractive index and optical absorption", "method": {"name": "r²SCAN+rVV10 by independent particles, moved to HSE06's gap, without excitons, local fields, phonons or spin–orbit coupling", "program": "dft", "known_error": "In our tests on three crystals of molecules or rare-gas atoms the refractive index was 6 to 9% too high, partly because their relaxed cells are denser than the measured ones."}, "notes": ["Local fields, which are strong in a molecule or a molecular ion, would lower the index most along its bonds, and can halve the birefringence.", "The onsets rest on HSE06's gap, which is too narrow in such crystals, and leave out excitons, which lower a real edge and so take back much of that error, or reverse it. In our two tests, that gap lay 0.3 and 0.4 eV above the measured edge of absorption.", "Coordinates of k are in the reciprocal axes of the conventional cell."], "caution": "The crystal's structure or ground state is in some doubt; see the notes after the results.", "values": {"refractive_index_at_long_wavelengths": 2.46, "electronic_permittivity": 6.07, "refractive_index_at_589_nm": 3.04, "refractive_index_at_589_nm_by_polarisation": {"along b": 2.57, "at 56° from c": 3.17, "at 33° from a": 3.33}, "birefringence_at_long_wavelengths": 0.498, "birefringence_at_589_nm": 0.759, "abbe_number": null, "onset_of_direct_absorption_at_1_per_μm_eV": 2.42, "onset_above_band_gap_eV": 0.08, "onset_of_direct_absorption_at_10_per_μm_eV": 2.47, "direct_absorption_at_589_nm_per_μm": 0, "efficiency_of_an_ideal_solar_cell_0.5_μm_thick_by_direct_absorption_percent": 13.5}, "structure": {"cell": {"a": 6.174, "b": 4.419, "c": 9.595, "beta": 113.43}, "sites": [["N", "4e", 0.1979, 0.083, 0.4247], ["Br", "4e", 0.2156, 0.7568, 0.6756], ["O", "4e", 0.3246, 0.2245, 0.9556]], "relaxed_in": "r²SCAN+rVV10", "starting_structure": "a calculated one from the Materials Project"}, "ground_state": {"method": "r²SCAN+rVV10", "program": "dft", "energy_above_hull_meV_per_atom": 177, "magnetic_order": "none"}, "notes_on_the_results": {"notes": ["Every transition is moved up by 0.75 eV, which makes the least direct gap 2.42 eV, as in HSE06. The band gap in HSE06 is 2.34 eV, and without phonons nothing is absorbed between the two.", "The transition across r²SCAN+rVV10's least direct gap, at a point near k = (0.25, 0, 0), is weak: its Kane energy 2|p|²/m is 0.18 eV, as a mean over polarisations. The first transition at that point whose mean Kane energy is 1 eV or more lies 2.32 eV higher. But absorption is strong just above that gap, so the transition across the least direct gap doesn't describe the edge.", "The polarisations' onsets lie close together: their spread, from where one reaches 1 per μm to where all do, is 0.06 eV.", "Up to 9 eV, the mean ε₂, smoothed by 0.1 eV, has a peak of 13 at 3.6 eV.", "The mean index rises by 1.0799 from 656 to 486 nm, for an Abbe number of 1.9, which doesn't count, since the crystal absorbs at or near those wavelengths.", "Sunlight (AM1.5G) offers 8.4 mA/cm² above the band gap of 2.34 eV, of which a film 500 nm thick on a mirror, with no reflection at its front, absorbs 7.2 by direct transitions. With only the radiative loss of a perfect absorber with that gap, a film's efficiency would be 13.5%.", "The remaining notes are on the crystal's structure and ground state.", "The crystal's relaxation moved far from the starting structure.", "In our tests on crystals of molecules, so narrow a gap in r²SCAN+rVV10 was typically 25 to 40% narrower than HSE06's, which may itself be too narrow."]}, "run_times": {"this_property": ["HSE06 single point with band energies (12 atoms, 36 k-points, bands at 9 k-points): 20 s on 16 vCPUs (Intel Xeon).", "r²SCAN+rVV10 single point with independent-particle optics (12 atoms, 80 k-points, 83 bands, k·p interpolation between the k-points): 39 s on 4 vCPUs (Intel Xeon).", "r²SCAN+rVV10 single point with independent-particle optics (12 atoms, 80 k-points, 1 k-point for the optics, 20 empty bands): 32 s on 4 vCPUs (Intel Xeon).", "Together these used 10 vCPU-minutes."]}}